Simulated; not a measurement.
{"formula": "Ca(N3)2", "space_group": "Fddd", "property": "point defect", "of": {"defect": "P on N's site", "site": ["N", "16g", 0.125, 0.125, 0.4994]}, "method": {"name": "HSE06 supercell at one k-point, with the atoms held where r²SCAN left them after a search in PBEsol, and corrected for its size", "program": "VASP 6.6.1, with our DFT code for the band gap and the permittivities, and pydefect 0.10.1 for the correction", "known_error": "This sort of defect wasn't checked systematically, but donors' levels deeper than 0.1 eV were 0.3 eV from measured ones on average, and anion vacancies' 0.5 eV; it binds localised holes less deeply than our study in r²SCAN, by up to 2 eV in the widest gaps."}, "notes": ["An electron that might trap itself beside it wasn't sought.", "The remaining notes are on the crystal's structure and ground state.", "r²SCAN makes azides too stable beside N₂. So an azide can seem stable though the real one would release energy by giving off N₂.", "The gap in r²SCAN is typically 20 to 30% too narrow, by our tests."], "caution": "Some of these results are doubtful; see the notes after them.", "values": {"stable_charges": null, "transition_levels": null}, "structure": {"origin_choice": 2, "cell": {"a": 5.909, "b": 11.049, "c": 11.28}, "sites": [["Ca", "8a", 0.125, 0.125, 0.125], ["N", "16g", 0.125, 0.125, 0.4994], ["N", "32h", 0.0261, 0.3065, 0.9986]], "relaxed_in": "r²SCAN", "starting_structure": "a calculated one from the Materials Project"}, "ground_state": {"method": "r²SCAN", "program": "our DFT code", "energy_above_hull_meV_per_atom": 86, "magnetic_order": "none"}, "notes_on_the_results": {"notes": ["Charges from +2 to −2 were calculated, in a supercell of 56 atoms whose images lie 9.9 Å apart. There, at one mean-value k-point, away from Γ, VASP relaxed 18 defect structures with PBEsol, and then, with r²SCAN, the best at each charge that the defect held. A relaxation stops, often at its first step in the second functional, once it is predicted to gain under 4 meV more in the first or 8 meV in the second, and that gain is counted. One that runs out of steps may have up to 50 meV left. The size correction (after Kumagai and Oba) uses a static permittivity of 5.1 to 9.6 by axis. Of two sites it is on the one that is lowest at a charge of 0, by 0.43 eV in PBEsol. Its other charges were started only there, and on another site its levels may differ.", "VASP then ran HSE06 on four of the defect's structures and on the perfect cell, with the atoms held. Those are the states that were stable in r²SCAN or might become so, and the hybrid hasn't tested any other charge. The valence-band top is the perfect cell's highest level, moved by r²SCAN's step from its k-point to the true top, and the gap of 4.8 eV is HSE06's by our DFT code.", "Its levels in HSE06 aren't settled, since the study in r²SCAN, with self-interaction taken out, traps a hole on it, and the hybrid binds it less than that study does, and by under 0.6 eV if at all, on a structure from that study.", "Counting from the valence-band top, the study from r²SCAN's energies, in the same gap, has (+1/0) at 0.85 eV; (0/−1) at 2.98 eV; (−1/−2) at 3.60 eV. That study's energy at a charge of +1 isn't plain r²SCAN's, whose self-interaction tends to spread a carrier. The trapped hole's energy is taken from its orbital, as calculated in the same structure without that carrier.", "These further numbers aren't settled. By HSE06's own states, at +1, 0, −1 and −2, (+1/0) lies 0.22 eV above the valence-band top, (0/−1) lies 1.73 eV below the conduction-band bottom and (−1/−2) lies 0.98 eV below the conduction-band bottom.", "The remaining notes are on the crystal's structure and ground state.", "Learned potentials relaxed some other structures of this formula and put them higher, and DFT didn't calculate them, so one may still be lower."]}, "run_times": {"this_property": ["Our DFT code, r²SCAN single point (14 atoms, 45 k-points): 6 s on 4 vCPUs (Intel Xeon Platinum 8259CL).", "Our DFT code, HSE06 single point with band energies (14 atoms, 45 k-points, bands at 4 k-points): 38 s on 16 vCPUs (AMD EPYC).", "Our DFT code, r²SCAN single point with band energies (14 atoms, 5×5×5 k-mesh, bands at 4 k-points): 9 s on 4 vCPUs (AMD EPYC).", "Our DFT code, r²SCAN DFPT Γ-point phonons, permittivity and Born charges with their ground state (14 atoms, 45 k-points, further k-points of its own for the field's response): 15 s on 16 vCPUs (AMD EPYC).", "pydefect, finite-size charge corrections, 36 runs: 2 to 7 s each on 4 vCPUs (AMD EPYC), summing to 1.9 min.", "Its runs, timed or not, include those on the perfect crystal, and the semilocal search for the defect's structures."]}}